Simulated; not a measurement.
{"what": "One Ar atom of 25 eV hits bare W(110), along the normal, as an ion from a plasma would", "aimed_at": "a point 0.1 Å from the middle of the widest gap between the top atoms", "series": "Other records change one of the energy, the projectile, the angle, the aim and the surface.", "method": "Born–Oppenheimer dynamics on r²SCAN forces from plane-wave PAW DFT in VASP, at a cutoff of 400 eV, with the PAW files W_sv_GW and Ar_GW, the Γ point, Gaussian smearing of 0.2 eV and no dipole correction. Our script moved the atoms by velocity Verlet, with a varying time step. The slab was relaxed in r²SCAN, to forces of 0.03 eV/Å, and starts at rest, with no thermal or zero-point motion. The Ar arrives as a neutral atom with 25 eV far from the surface, and stands for an ion that has been neutralised on its way in. The atoms at the slab's back are on weak springs, with friction and a mass of at least 16 daltons, so that they take up the shock as a deep solid would. Atoms over 5.4 Å to the side of the first contact have a weaker friction, which takes up what would have spread sideways, unless the projectile has touched them or they're off their sites. Spin-polarised states are tried as atoms come loose, but only for H and for those with two or more unpaired electrons when free, and not always for fast ones, which can be taken out from 1 Å beyond a bond's length. If a trial's state is lower, and the atom or group that gains the moment is loose, that gets the difference back as motion, having been pulled back by too high a state. Otherwise the difference is lost. Whatever comes clear of the slab is taken out of the cell, and its energy is corrected for the rest of its way by calculating it and the slab apart. The run ends 60 fs after the last atom had 1 eV or was on its way out, or at a limit of time or steps. It goes on for up to 510 fs after the hardest collision while a halogen, or a projectile heavier than He, is driven in and most of the energy is potential, since it may then rebound. If a bond has changed, an atom other than H is over 2 Å from its place, or the slab has gained or lost an atom, it's then relaxed with its back held, which is a sudden quench.", "surface": "The slab was cut from the bulk crystal, with 5 atomic layers. The lowest 2 are held at the bulk's places. For this impact it was repeated sideways, to 2.17 times the area. The cell is W₁₃₀, over 184 Å², and 8.9 Å thick. Here only 26 atoms count as its back, and the rest are free.", "known_errors": "This is one trajectory, and no yield or mean. The first collision changes smoothly with the aim and the energy, but what leaves and what damage stays can change wholly with a shift of a few tenths of an Å, as a real surface's vibrations would bring. The surface is undamaged, where one under a plasma is soon disordered. The electrons stay in their ground state, so an ion's neutralisation energy and any heating of the electrons are left out. Along the part of its path that lies no more than 1 Å outside the slab, Lindhard and Scharff's formula puts the projectile's loss to them at 0.7 eV (3% of its energy), which is only a rough guide for so slow an atom. The usual cells' sizes and frictions were tested with the learned potential NEP89 and a ZBL repulsion, on 780 impacts of Ar at 25 to 75 eV on 13 surfaces, against cells of about 800 to 1,500 atoms, which for the amorphous ones were wider but no deeper. The projectile's fate was the same in 97%, and the energy that it kept differed by a mean 0.4% of the impact's. Where either cell lost an atom off its top, both lost as many in about 70%. The counts of broken bonds differed by 28% of their mean. In r²SCAN this method passed our check against measured scattering and trapping of noble gases on Pt and W, which doesn't test damage or sputtering. For Xe of 4 to 14 eV on Pt(111), the 89 of 96 trajectories that left at the measured angles lost a mean 47% of their energy, against 53% measured at 800 K (Rettner, Barker and Bethune, Phys. Rev. Lett. 67, 2183 (1991), read off a later replot). Their mean error was 11% of the loss, and 34% of its larger changes, of which 94% had the right sign. That met the mark that we had set beforehand. Of He atoms of 8, 15 and 25 eV on W(100), in a narrower cell of 64 atoms with the c(2×2) reconstruction, 0 of 32, 4 of 32, 9 of 32 weren't reflected, which a thin slab and a short run overstate, against 1%, 6%, 20% measured (van Gorkum and Kornelsen, Radiat. Eff. 52, 25 (1980)). That met the mark that we had set beforehand.", "depths": "Depths count down from the host's top, which is the highest atom of its own elements in the slab at rest, outside any loose molecule, and are negative above that. Bonds are judged by distance.", "first_atoms_near_the_line_of_flight_in_r²SCAN": [{"atom": "W", "depth_Å": 0.0, "off_the_line_by_Å": 1.57, "bonded_to": "10 W", "its_shortest_bond_Å": 2.67, "Bader_charge_e": -0.06}, {"atom": "W", "depth_Å": 0.0, "off_the_line_by_Å": 1.73, "bonded_to": "10 W", "its_shortest_bond_Å": 2.67, "Bader_charge_e": -0.06}, {"atom": "W", "depth_Å": 0.0, "off_the_line_by_Å": 1.75, "bonded_to": "10 W", "its_shortest_bond_Å": 2.67, "Bader_charge_e": -0.06}, {"atom": "W", "depth_Å": 2.15, "off_the_line_by_Å": 0.51, "bonded_to": "14 W", "its_shortest_bond_Å": 2.67, "Bader_charge_e": 0.05}], "outcome_in_r²SCAN": "The Ar is reflected, and keeps 4.79 eV (19.2% of its energy). Nothing else leaves within 429 fs. No bond is left broken or new.", "the_trajectory_in_r²SCAN": {"fs": 429, "steps": 112, "the_projectile's_greatest_depth_Å": -0.32, "its_closest_approaches_Å": {"W": 1.76}, "what_came_clear": [{"what": "Ar", "through": "the top", "clear_after_fs": 139, "kinetic_energy_far_away_eV": 4.79, "degrees_from_the_normal": 6, "turned_by_degrees": 174, "cost_of_the_rest_of_its_way_when_taken_out_eV": 0.03}], "greatest_kinetic_energy_of_one_of_the_slab's_atoms_eV": {"W": {"in_the_trajectory": 5.63, "from_a_head-on_collision_of_two_free_atoms": 14.66}}, "where_the_energy_is_at_the_end_eV": {"the_motion_of_all_that_left": 4.79, "the_motion_of_all_that_stayed": 6.61, "potential_energy": 6.8, "taken_up_by_friction": 6.78, "lost_by_the_total's_error": 0.03}, "some_steps": {"columns": ["fs", "the projectile's depth, Å", "its kinetic energy, eV", "its nearest atom, Å", "the slab's kinetic energy, eV", "the potential energy, eV"], "rows": [[1.2, -3.97, 25.02, "W 4.27", 0.0, -0.02], [7.1, -3.32, 24.92, "W 3.67", 0.0, 0.05], [13.0, -2.67, 24.48, "W 3.10", 0.0, 0.49], [19.1, -2.02, 23.08, "W 2.56", 0.01, 1.88], [25.4, -1.38, 19.29, "W 2.09", 0.05, 5.61], [33.0, -0.75, 8.8, "W 1.81", 0.87, 15.31], [57.6, -0.43, 1.22, "W 2.06", 13.39, 10.31], [76.3, -1.05, 3.69, "W 2.58", 10.0, 11.27], [90.8, -1.71, 4.59, "W 3.09", 8.02, 12.36], [117.9, -3.0, 4.86, "W 3.98", 7.37, 12.6], [131.3, -3.65, 4.84, "W 4.44", 5.7, 14.12], [171.4, null, null, null, 4.91, 13.94], [423.4, null, null, null, 6.76, 6.75]]}}, "the_hardest_collision": {"about": "The step with the greatest force on the projectile, before anything had left. Its potential energy counts from the slab at rest and the projectile far away, and is a single point in each method on r²SCAN's structures. ", "fs": 33.0, "depth_Å": -0.75, "nearest_atom": "W", "distance_Å": 1.81, "r²SCAN_force_eV_per_Å": 23.8, "the_projectile's_kinetic_energy_eV": 8.8, "potential_energy_eV": {"r²SCAN": 15.31, "r²SCAN+rVV10": 15.08, "PBEsol": 14.15, "RPBE": 16.25}, "the_methods'_spread": "2.10 eV, which is 8% of the impact's energy"}, "starting_structure": {"about": "36 atoms at and beneath the first contact, relaxed in r²SCAN. All places are in Cartesian Å, with x and y from the aim, and z from the host's top. The line of flight crosses x = y = 0 at z = 0.00.", "cell": [[8.579, -10.784, 0.0], [13.821, 4.044, 0.0], [0.0, 0.0, 22.9]], "atoms": ["W 1.12 1.09 0.00", "W 0.65 -1.61 0.00", "W -1.74 -0.26 0.00", "W -1.26 2.44 0.00", "W 3.51 -0.26 0.00", "W -2.21 -2.95 0.00", "W 1.60 3.79 0.00", "W 3.03 -2.96 0.00", "W -4.12 1.09 0.00", "W 0.17 -4.30 0.00", "W 3.98 2.44 0.00", "W -4.59 -1.61 0.00", "W -0.78 5.13 0.00", "W -3.64 3.79 0.00", "W -0.31 0.41 -2.15", "W 2.08 -0.93 -2.15", "W -0.78 -2.28 -2.15", "W 2.55 1.76 -2.15", "W 0.17 3.11 -2.15", "W -2.69 1.76 -2.15", "W -3.17 -0.93 -2.15", "W 1.60 -3.63 -2.15", "W 4.94 0.42 -2.15", "W -2.21 4.46 -2.15", "W 4.46 -2.28 -2.15", "W -1.26 -4.98 -2.15", "W -3.64 -3.63 -2.15", "W 3.03 4.46 -2.15", "W -5.55 0.41 -2.15", "W 1.12 1.09 -4.40", "W 0.65 -1.61 -4.40", "W -1.74 -0.26 -4.40", "W -1.26 2.44 -4.40", "W 3.51 -0.26 -4.40", "W -2.21 -2.96 -4.40", "W 1.60 3.79 -4.40"]}, "run_times": ["r²SCAN relaxation in VASP, 2 runs (130 atoms): 6,508 to 8,967 s each on 32 vCPUs (AMD EPYC).", "single points of a free atom or molecule in VASP, in several spin states (r²SCAN) (1 atoms): 32 s on 16 vCPUs (AMD EPYC).", "a leg of a r²SCAN trajectory in VASP, 2 runs (131 atoms): 7,344 to 12,211 s each on 32 vCPUs (AMD EPYC).", "single points in VASP (r²SCAN, r²SCAN+rVV10, PBEsol, RPBE), 2 runs (130 to 131 atoms): 1,480 to 1,585 s each on 32 vCPUs (Intel Xeon).", "single points of a free atom or molecule in VASP, in several spin states (r²SCAN, r²SCAN+rVV10, PBEsol, RPBE) (1 atoms): 54 s on 16 vCPUs (AMD EPYC).", "r²SCAN single point in VASP, with Bader's charges by critic2 (130 atoms): 938 s on 32 vCPUs (AMD EPYC)."]}